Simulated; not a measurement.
{"title": "Selective deposition: HfCl₄ [hafnium tetrachloride] on a layer of the inhibitor AcOH [acetic acid] on amorphous HfO₂ with 6.7 OH per nm²", "layer": {"each_molecule_binds_by": "AcOH + OH* → C₂H₃O₂* + H₂O", "note": "The layer is taken as given here, whether or not it would form and last at a process's temperature."}, "notation": "A star marks what is bound to the surface, and an inhibitor's group is written as its formula in square brackets.", "series": [{"series": "Selective deposition: HfCl₄ [hafnium tetrachloride] on a layer of AcOH [acetic acid] on each surface", "what_changes": "the surface"}, {"series": "Selective deposition: each precursor on a layer of AcOH [acetic acid] on amorphous HfO₂ with 6.7 OH per nm²", "what_changes": "the precursor"}, {"series": "Selective deposition: HfCl₄ [hafnium tetrachloride] on a layer of each inhibitor on amorphous HfO₂ with 6.7 OH per nm²", "what_changes": "the inhibitor"}], "method": {"slab": "The slab was cut from a glass that the learned potential PET-MAD-S 1.6 quenched from the melt, and that r²SCAN+rVV10 relaxed to zero stress. Its lower part is held, and carries three split water molecules. That potential placed the water, and annealed the slab, and r²SCAN+rVV10 then chose among several forms. Learned potentials proposed the layer's packing. For this record DFT relaxed all but the 49 held atoms of the slab's 145 (Hf₂₈C₁₆H₃₀O₇₁), in a periodic cell of 11.05 by 10.82 Å at 92° (1.19 nm²) that is 32.5 Å high. Those atoms and that height are the full layer's.", "dft": "Plane-wave PAW DFT, with a cutoff of 540 eV (around which the plane waves fade out), the Γ point alone, Gaussian smearing of 0.01 eV and a dipole correction. Each gas is one molecule in a box, at the same cutoff. Structures were converged on r²SCAN+rVV10's own forces, to 0.05 eV/Å, or at worst 0.1, unless a doubt says otherwise, by our optimiser, in which a learned potential only chooses the next point. Each energy is then a single point with a search for lower electronic states, magnetic ones included. The values in HSE06-D3(BJ), optB88-vdW, rev-vdW-DF2 and ωB97M-V are such single points on r²SCAN+rVV10's structures, and not those methods' own minima or saddles.", "search": "The structures were proposed by the potential PET-MAD (PET-MAD-S 1.6, learned from r²SCAN without spin), with D3(BJ) added. For binding, the whole precursor was dropped on the layer from up to 32 starts, and the lowest were briefly annealed with the layer. A reaction's own start counts as bound too, unless the potential's way in to it has a hump that would hinder it. A lower start behind such a hump is noted, or listed as a reaction if it binds by over 1.8 eV. Each search's energies count from the lowest, in DFT, of a few forms of the layer alone, among them any lower one that it had itself made. These reactions were searched, unless a note says otherwise: the sort that is fastest on the clean face and up to two others, at the roomiest places that the layer leaves, and the likeliest of a few sorts of attack on the inhibitor. For each, the precursor was lowered into the layer from up to 32 starts, held with its bonds half made, and annealed. The lowest structures were climbed to saddles, or scanned along those bonds. Where the top was low, the precursor was also drawn back out by stages, to look for a higher point on its way in. DFT then converged the best path's top and its products, but didn't follow the path between them. A saddle has a negative curvature in DFT along the reacting bonds, and may have soft unstable motions besides. Where none was reached, the top is a structure that springs held, without the springs' energy, which can lie above or below the true saddle. Where the way in has a top too, the values are for the one whose free energy at 500 K is estimated to be higher, and each rate takes whichever is higher by its own method and temperature. A second learned potential also annealed some of the best structures, and its structure is used where DFT found that clearly lower. A lower pose or path, or another reaction altogether, may exist.", "states": "All of these are r²SCAN+rVV10's, unless a key names another method. An atom's number is its place in the cell, and a bonded neighbour is any atom within about 1.3 times the sum of the covalent radii, which at a saddle can be a mere contact. Energies count from the surface before the step, with any arriving gas far away. A slab's gap and edges are those of the whole thin slab at its k-points, surface states and underside included, so they aren't the material's own. The dipole is the whole cell's, and is positive where its positive end is on top. The room above a site is the mean distance to the inhibitors' nearest heavy atom from points 1.5, 3 and 4.5 Å above it, each counted up to 6 Å. Positions are those of the precursor and the atoms that hold it, with the vacuum along +z.", "rates": "Rates are by transition-state theory, from each named method's energies on r²SCAN+rVV10's structures, with a value for each temperature. The spread is the range of the methods' logarithms. rev-vdW-DF2 and optB88-vdW are close kin, so their agreement shows little. Gases are ideal, with their translation, rigid rotation, symmetry number and spin. Vibrations from the clean face are r²SCAN+rVV10's harmonic ones for the same sort of state without the inhibitor, so they leave out any entropy that crowding takes. Estimated vibrations come from a rule of ours, which turns a gas's rigid motions into soft vibrations and is fitted to calculated ones, so their prefactors are only typical ones. On 919 calculated states, most of them outside that fit, it misses the free energy's thermal part by 12% on average (about 13-fold in a rate at 280 °C), and by far more with bulky ligands, so it's shifted to match a like calculated state where there is one. Every site is taken to cover 0.2 nm², to match the calculated one, to ignore its neighbours and to trap each molecule that strikes it while it's empty. Desorption follows from that by detailed balance. “At once” marks a constant over kT/h, about 10¹³ s⁻¹, where this theory fails and no spread is given. A reaction's rate is how fast an unreacted site is converted for good, if that were its only reaction. A product can fall back until its by-product leaves, or until a further step uses it up, which is assumed to take a second. Only the time that a site spends unreacted is counted, so a rate can exceed that step's. The rate includes the wait for a molecule, so it can't exceed the collisions, and methods that all reach that limit may still differ on the barrier. Tunnelling, other conformers and a weakly bound molecule's free gliding are left out, so the spread isn't the whole error. These are single steps on an ideal face, and not rates of growth."}, "known_errors": ["This method's transition states missed our check against measurements: r²SCAN+rVV10 put 18 of 19, mostly of small molecules on silicon and metals, lower against the gas than experiments do, and was off by 0.38 eV on average (76% of their mean size, or 3.7 decades in a rate at 250 °C), and rev-vdW-DF2 by 0.30 eV (59%). A second check judged r²SCAN+rVV10's mean errors by pass marks that we fixed beforehand. Its measurements are mostly of small molecules, and its desorptions mostly of weakly bound ones, near 200 K. The 55 free-energy barriers to desorption from metals were 22% off, mostly too high, which passes, but is no better than guessing one value for all (rev-vdW-DF2 was 30% off, mostly too low, and misses). Without Au and Ag r²SCAN+rVV10's error is 32%, which would miss. The 31 on bare oxides and graphite were 18% off, which passes (rev-vdW-DF2 was 29% off, and misses). The 20 prefactors of desorption were 1.5 decades off, mostly too high, which only just passes, but is no better than guessing one value for all. The 16 free-energy barriers to a first reaction on metals were 26% off, mostly too low, which misses (rev-vdW-DF2 was 26% off, mostly too low, and misses). The 14 free-energy barriers to a layer's decomposition on metals were 51% off, mostly too high, which misses, and is no better than guessing one value for all (rev-vdW-DF2 was 50% off, and misses). The worst was four times too high, in a perfect layer that left its fragments no free site, and 3 more layers gave no value. The 10 chances that a precursor reacts at a collision were 4.2 decades off, too high in 8, which misses, and is no better than guessing one value for all (rev-vdW-DF2 was 4.0 decades off, too high in 8, and misses). About half of those references are our estimates from the dose that saturates a face, whereas the calculation is for its best site. The 12 chances that H₂ or CH₄ reacts at a collision with a metal were 1.6 decades off, too high in 12, which passes (rev-vdW-DF2 was 1.0 decades off, too high in 10, and passes). The 43 full layers' densities were 27% off, which misses. On metals the outcome was right for 42 of 43 molecules that react on heating, and 18 of 27 that leave whole, which misses. Another 5 of its slowest cases hadn't ended. No rate was checked for a precursor of Mo, Ru or Hf, on a native oxide, or for any precursor on a layer.", "The layer is one packing in a small periodic cell, on an ideal slab, and a missing molecule repeats in every cell. A real layer has a range of gaps, and boundaries and dirt, and can spread aside to make room. A co-reactant can also change it, as by hydrolysing a silane's remaining ligands. So these numbers don't say whether a real film grows. No barrier in a layer has been checked against a measurement.", "Forty cases on layers were searched again, from another seed and with twice the effort. In r²SCAN+rVV10, 76 bound states moved by 0.06 eV on average (5% of the binding), and three were lower by 0.2 to 0.9 eV. 126 reactions' tops moved by 0.15 eV (13% of their mean distance from the gas's level): 12 were lower by 0.2 to 1.3 eV, and 14 higher by 0.2 to 1.0. So the fastest rate at 250 °C moved over a hundredfold on 17 of 75 faces. Both searches share their potentials and their rules for sites, and can miss the same path.", "Outside the rates, energies are electronic ones, extrapolated to no smearing, with no zero-point, thermal or entropy terms and no spin–orbit coupling. They hold for this slab and coverage, and the slab's size wasn't varied for this case.", "These are calculated steps on ideal slabs, and no forecast of whether or where a film grows, even where the methods agree. A rule that we built on such steps called 22 of 50 published cases of selective deposition rightly (44%), where always saying “no selectivity” gets 25."], "doubts": ["This is one patch of 1.2 nm² of one glass, whose sites differ from each other and from other patches'."], "on_the_full_layer": {"the_layer_alone": {"room_above_the_roomiest_site_Å": 2.4, "gap_eV": {"r²SCAN+rVV10": 3.91, "HSE06-D3(BJ)": 5.05}, "band_edges_from_the_vacuum_eV": {"r²SCAN+rVV10": {"highest_filled": -5.44, "lowest_empty": -1.53}, "HSE06-D3(BJ)": {"highest_filled": -6.12, "lowest_empty": -1.07}}, "dipole_e_Å": 0.71}, "binding": {"value": {"quantity": "adsorption energy of the whole precursor, which is negative where it binds", "eV": {"r²SCAN+rVV10": -1.57, "HSE06-D3(BJ)": -1.67, "optB88-vdW": -1.55, "rev-vdW-DF2": -1.36, "ωB97M-V": -1.66}, "agreement": "The slab's 5 methods with dispersion agree on the sign, and span 0.31 eV, or 20% of r²SCAN+rVV10's value."}, "held_by": "bonding of its Hf to an inhibitor's O", "shortest_distances_Å": {"its Hf to an inhibitor's O": 2.09}, "height_of_its_Hf_above_the_undisturbed_layer's_highest_heavy_atom_Å": 1.1, "bader_charge_of_the_bound_molecule_e": -0.1}, "reactions": [{"sort": "scission of its Hf–Cl bond", "equation": "HfCl₄ → HfCl₃* + Cl*"}, {"sort": "an attack at the O that anchors the inhibitor, with a ligand going to the face's Hf", "equation": "[C₂H₃O₂]* + HfCl₄ → Cl* + [C₂H₃O₂]HfCl₃*", "outcome": "Its products didn't keep their bonds as DFT relaxed them."}], "not_searched": ["The layer leaves no site for exchange of its Cl with the face's O–H."], "rates": {"celsius": [150, 250, 350], "gas_pressure_Pa": 10, "log10_collisions_with_a_site_per_second": [4.2, 4.1, 4.1], "the_whole_molecule": {"vibrations": "estimated", "entropy_of_adsorption_J_per_mol_K_at_250_C_and_1_bar": -205, "desorption": {"log10_prefactor_per_second_at_250_C": 18.6, "arrhenius_activation_energy_eV_at_250_C": {"r²SCAN+rVV10": 1.46, "rev-vdW-DF2": 1.26, "optB88-vdW": 1.45, "HSE06-D3(BJ)": 1.56, "ωB97M-V": 1.56}, "log10_rate_constant_per_second": {"r²SCAN+rVV10": [1.2, 4.5, 6.8], "rev-vdW-DF2": [3.6, 6.5, 8.4], "optB88-vdW": [1.4, 4.7, 6.9], "HSE06-D3(BJ)": [0.0, 3.6, 6.0], "ωB97M-V": [0.0, 3.6, 6.0], "spread": [3.6, 2.9, 2.4]}}, "log10_share_of_sites_taken_if_it_did_not_react": {"r²SCAN+rVV10": [0.0, -0.6, -2.7], "rev-vdW-DF2": [-0.1, -2.4, -4.4], "optB88-vdW": [0.0, -0.7, -2.8], "HSE06-D3(BJ)": [0.0, -0.1, -1.9], "ωB97M-V": [0.0, -0.1, -1.9], "spread": [0.1, 2.3, 2.5]}}, "reactions": [{"equation": "HfCl₄ → HfCl₃* + Cl*"}]}}, "on_the_layer_with_one_molecule_missing": {"the_layer_alone": {"room_above_the_roomiest_site_Å": 2.8, "gap_eV": {"r²SCAN+rVV10": 3.94, "HSE06-D3(BJ)": 5.07}, "band_edges_from_the_vacuum_eV": {"r²SCAN+rVV10": {"highest_filled": -5.08, "lowest_empty": -1.14}, "HSE06-D3(BJ)": {"highest_filled": -5.74, "lowest_empty": -0.67}}, "dipole_e_Å": 0.93}, "binding": {"value": {"quantity": "adsorption energy of the whole precursor, which is negative where it binds", "eV": {"r²SCAN+rVV10": -1.65, "HSE06-D3(BJ)": -1.79, "optB88-vdW": -1.65, "rev-vdW-DF2": -1.39, "ωB97M-V": -1.81}, "agreement": "The slab's 5 methods with dispersion agree on the sign, and span 0.42 eV, or 25% of r²SCAN+rVV10's value."}, "held_by": "bonding of its Hf to an inhibitor's O and hydrogen bonding of its Cl to the face's H", "shortest_distances_Å": {"its Cl to the face's H": 2.47, "its Hf to an inhibitor's O": 2.06}, "height_of_its_Hf_above_the_undisturbed_layer's_highest_heavy_atom_Å": 0.2, "bader_charge_of_the_bound_molecule_e": -0.1}, "reactions": [{"sort": "exchange of its Cl with the face's O–H", "equation": "O–H* + HfCl₄ → O–HfCl₃* + HCl"}, {"sort": "scission of its Hf–Cl bond", "equation": "HfCl₄ → HfCl₃* + Cl*", "outcome": "The learned potential found no barrier to the change of bonds, and DFT didn't test that.", "values": [{"quantity": "reaction energy with all the products on the surface, from the layer and the gas apart", "eV": {"r²SCAN+rVV10": -0.55, "HSE06-D3(BJ)": -0.54, "optB88-vdW": -0.53, "rev-vdW-DF2": -0.23, "ωB97M-V": -0.77}, "agreement": "The slab's 5 methods with dispersion agree on the sign, and span 0.54 eV, or 98% of r²SCAN+rVV10's value."}], "states": [{"state": "the products on the surface", "energy_eV": -0.55, "lengths_Å": {"Hf141–O51": 2.08, "Cl142–Hf55": 2.56, "Hf141–Cl142": 4.22, "O51–Hf55": 2.02}, "height_of_its_Hf_above_the_undisturbed_layer's_highest_heavy_atom_Å": -0.9, "other_changes_among_the_surface's_own_bonds": "Hf72–O78 formed, and O51–Hf76, Hf72–O95 and O78–Hf80 parted", "bonded_neighbours_Å": {"O51": "Hf55 2.02, Hf141 2.08, Hf72 2.17", "Hf55": "O136 1.96, O51 2.02, O90 2.05, O102 2.19, O130 2.38, Cl142 2.56", "Hf141": "O51 2.08, O95 2.16, O108 2.23, Cl143 2.36, Cl144 2.38, Cl145 2.40", "Cl142": "Hf55 2.56, Hf70 2.92"}, "bader_charges_e": {"O51": -1.33, "Hf55": 2.71, "Hf141": 2.61, "Cl142": -0.69}, "gap_eV": {"r²SCAN+rVV10": 3.71, "HSE06-D3(BJ)": 4.97}, "dipole_e_Å": -0.38}]}, {"sort": "an attack at the O that anchors the inhibitor, with a ligand going to the face's Hf", "equation": "[C₂H₃O₂]* + HfCl₄ → Cl* + [C₂H₃O₂]HfCl₃*"}], "rates": {"celsius": [150, 250, 350], "gas_pressure_Pa": 10, "log10_collisions_with_a_site_per_second": [4.2, 4.1, 4.1], "the_whole_molecule": {"vibrations": "estimated", "entropy_of_adsorption_J_per_mol_K_at_250_C_and_1_bar": -197, "desorption": {"log10_prefactor_per_second_at_250_C": 18.2, "arrhenius_activation_energy_eV_at_250_C": {"r²SCAN+rVV10": 1.63, "rev-vdW-DF2": 1.37, "optB88-vdW": 1.64, "HSE06-D3(BJ)": 1.78, "ωB97M-V": 1.79}, "log10_rate_constant_per_second": {"r²SCAN+rVV10": [-1.2, 2.5, 5.0], "rev-vdW-DF2": [1.9, 5.0, 7.1], "optB88-vdW": [-1.3, 2.4, 4.9], "HSE06-D3(BJ)": [-3.0, 1.1, 3.8], "ωB97M-V": [-3.1, 0.9, 3.7], "spread": [5.0, 4.1, 3.4]}}, "log10_share_of_sites_taken_if_it_did_not_react": {"r²SCAN+rVV10": [0.0, 0.0, -1.0], "rev-vdW-DF2": [0.0, -0.9, -3.0], "optB88-vdW": [0.0, 0.0, -0.9], "HSE06-D3(BJ)": [0.0, 0.0, -0.2], "ωB97M-V": [0.0, 0.0, -0.2], "spread": [0.0, 0.9, 2.8]}}, "reactions": [{"equation": "O–H* + HfCl₄ → O–HfCl₃* + HCl"}, {"equation": "HfCl₄ → HfCl₃* + Cl*", "note": "No barrier was found on the path to its product. By r²SCAN+rVV10 at 150 °C its product mostly falls back, so its rate rests on the assumed further step, and would be higher if that is quicker.", "vibrations": "from the clean face and estimated", "log10_rate_per_site_per_second_if_it_were_the_only_reaction": {"r²SCAN+rVV10": [-13.7, -11.0, -10.0], "rev-vdW-DF2": [-14.4, -12.4, -12.5], "optB88-vdW": [-14.0, -11.2, -10.2], "HSE06-D3(BJ)": [-15.5, -12.4, -10.4], "ωB97M-V": [-13.0, -10.4, -8.7], "spread": [2.5, 2.0, 3.8]}}, {"equation": "[C₂H₃O₂]* + HfCl₄ → Cl* + [C₂H₃O₂]HfCl₃*, where the inhibitor's group is in square brackets", "note": "By r²SCAN+rVV10 at 250 °C its product mostly falls back, so its rate rests on the assumed further step, and would be higher if that is quicker.", "vibrations": "estimated", "over_its_transition_state_from_the_bound_molecule": {"log10_prefactor_per_second_at_250_C": 13.1, "arrhenius_activation_energy_eV_at_250_C": {"r²SCAN+rVV10": 1.44, "rev-vdW-DF2": 1.37, "optB88-vdW": 1.37, "HSE06-D3(BJ)": 1.57, "ωB97M-V": 1.43}, "log10_rate_constant_per_second": {"r²SCAN+rVV10": [-4.1, -0.8, 1.5], "rev-vdW-DF2": [-3.2, -0.1, 2.0], "optB88-vdW": [-3.2, -0.1, 2.0], "HSE06-D3(BJ)": [-5.5, -2.0, 0.5], "ωB97M-V": [-3.9, -0.6, 1.6], "spread": [2.3, 1.9, 1.5]}}, "log10_reverse_rate_constant_per_second": {"r²SCAN+rVV10": [-1.9, 0.8, 2.7], "rev-vdW-DF2": [0.1, 2.4, 4.0], "optB88-vdW": [-0.3, 2.1, 3.7], "HSE06-D3(BJ)": [-1.6, 1.0, 2.8], "ωB97M-V": [-3.0, -0.1, 1.9], "spread": [3.1, 2.5, 2.1]}, "log10_rate_of_first_reaching_its_product_per_site_per_second": {"r²SCAN+rVV10": [-4.1, -0.8, 0.5], "rev-vdW-DF2": [-3.2, -1.0, -1.0], "optB88-vdW": [-3.2, -0.1, 1.1], "HSE06-D3(BJ)": [-5.5, -2.0, 0.3], "ωB97M-V": [-3.9, -0.6, 1.4], "spread": [2.3, 1.9, 2.4]}, "log10_rate_per_site_per_second_if_it_were_the_only_reaction": {"r²SCAN+rVV10": [-4.1, -1.7, -2.2], "rev-vdW-DF2": [-3.6, -3.4, -5.0], "optB88-vdW": [-3.4, -2.2, -2.6], "HSE06-D3(BJ)": [-5.5, -3.1, -2.6], "ωB97M-V": [-3.9, -0.9, -0.4], "spread": [2.1, 2.5, 4.6]}}]}}, "run_times": ["annealing of the layer with the learned potential PET-MAD and D3(BJ), 2 runs (140 to 145 atoms): 490 to 502 s each on 16 vCPUs (AMD EPYC).", "search for the precursor's poses on the layer with the learned potential PET-MAD and D3(BJ), 2 runs (145 to 150 atoms): 1,027 to 1,287 s each on 16 vCPUs (AMD EPYC).", "search for the precursor's reaction in the layer with the learned potential PET-MAD and D3(BJ), 5 runs (145 to 150 atoms): 2,660 to 3,947 s each on 16 vCPUs (AMD EPYC).", "r²SCAN+rVV10 relaxation of a molecule in the DFT code, with the learned potential PET-MAD choosing the steps, 2 runs (2 to 5 atoms): 15 to 19 s each on 8 vCPUs (AMD EPYC).", "r²SCAN+rVV10 single point of a molecule in the DFT code, with a search for lower electronic states, 2 runs (2 to 5 atoms): 16 to 35 s each on 8 vCPUs (AMD EPYC).", "r²SCAN+rVV10 relaxation, with the learned potential PET-MAD choosing the steps, 17 runs (140 to 150 atoms): 30 to 328 s each on 16 vCPUs (AMD EPYC, Intel Xeon).", "anneals by molecular dynamics, and relaxations with a learned potential, and not DFT, 7 runs (145 to 150 atoms): 45 to 162 s each on one shared H100.", "r²SCAN+rVV10 single point, with a search for lower electronic states, 14 runs (140 to 150 atoms): 150 to 242 s each on 16 vCPUs (AMD EPYC).", "r²SCAN+rVV10 held relaxation, with the learned potential PET-MAD choosing the steps, 3 runs (145 to 150 atoms): 82 to 267 s each on 16 vCPUs (AMD EPYC).", "r²SCAN+rVV10 search for a saddle in the DFT code, with the learned potential PET-MAD choosing the steps, 2 runs (145 to 150 atoms): 123 to 406 s each on 16 vCPUs (AMD EPYC).", "rev-vdW-DF2 single point, with a search for lower electronic states, 3 runs (140 to 145 atoms): 76 to 126 s each on 16 vCPUs (AMD EPYC).", "optB88-vdW single point, with a search for lower electronic states, 3 runs (140 to 145 atoms): 68 to 129 s each on 16 vCPUs (AMD EPYC).", "HSE06-D3(BJ) single point, with a search for lower electronic states, 2 runs (140 to 145 atoms): 21 to 23 s each on one H200.", "ωB97M-V single point, with a search for lower electronic states (145 atoms): 51 s on one H100.", "rev-vdW-DF2 single point of a molecule in the DFT code, with a search for lower electronic states, 2 runs (2 to 5 atoms): 15 to 25 s each on 8 vCPUs (AMD EPYC).", "optB88-vdW single point of a molecule in the DFT code, with a search for lower electronic states, 2 runs (2 to 5 atoms): 11 to 25 s each on 8 vCPUs (AMD EPYC).", "HSE06-D3(BJ) single point of a molecule in the DFT code, with a search for lower electronic states, 2 runs (2 to 5 atoms): 14 to 31 s each on 8 vCPUs (AMD EPYC).", "ωB97M-V single point of a molecule in the DFT code, with a search for lower electronic states, 2 runs (2 to 5 atoms): 35 to 54 s each on 8 vCPUs (AMD EPYC).", "rev-vdW-DF2 single points on 4 structures in the DFT code, with a search for lower electronic states (150 atoms): 306 s on 16 vCPUs (AMD EPYC).", "optB88-vdW single points on 4 structures in the DFT code, with a search for lower electronic states (150 atoms): 457 s on 16 vCPUs (AMD EPYC).", "HSE06-D3(BJ) single points on 4 structures in the DFT code, with a search for lower electronic states (150 atoms): 91 s on one H200.", "ωB97M-V single points on 4 structures in the DFT code, with a search for lower electronic states (150 atoms): 242 s on one H100.", "HSE06-D3(BJ) single point, with a search for lower electronic states (140 atoms): 24 s on one H100.", "ωB97M-V single point, with a search for lower electronic states, 2 runs (140 atoms): 47 to 54 s each on one H200.", "rev-vdW-DF2 single points on 6 structures in the DFT code, with a search for lower electronic states (145 atoms): 602 s on 16 vCPUs (AMD EPYC).", "optB88-vdW single points on 6 structures in the DFT code, with a search for lower electronic states (145 atoms): 611 s on 16 vCPUs (AMD EPYC).", "HSE06-D3(BJ) single points on 6 structures in the DFT code, with a search for lower electronic states (145 atoms): 142 s on one H200.", "ωB97M-V single points on 6 structures in the DFT code, with a search for lower electronic states (145 atoms): 374 s on one H200.", "r²SCAN+rVV10 force constants by finite differences in the DFT code, 2 runs (140 to 145 atoms): 262 to 919 s each on 16 vCPUs (AMD EPYC).", "r²SCAN+rVV10 force constants by finite differences in the DFT code (5 atoms): 127 s on 8 vCPUs (AMD EPYC)."]}